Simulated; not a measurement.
{"formula": "V5Si", "space_group": "Cmmm", "property": "plasma frequency and Fermi velocity", "method": {"name": "r²SCAN", "program": "The DFT code and BoltzTraP2 26.3.1", "known_error": "In our tests on 28 metals, its plasma frequencies missed the measured ones by 13% in the median and were mostly too high, most of all in the magnets Fe and FeSn, at 1.7 and 2.6 times the measured."}, "notes": ["BoltzTraP2 interpolated the bands from 1156 irreducible k-points. The sums over the Fermi surface are at 300 K, without spin–orbit coupling. The plasma frequency is Drude's, unscreened. All electrons are taken to have one mean free path λ, which isn't calculated. Correlations that make electrons heavier are left out."], "caution": "The crystal's structure or ground state is in some doubt; see the notes after the results.", "values": {"plasma_frequency_eV": 3.71, "rms_fermi_velocity_1e5_m_per_s": 2.76, "resistivity_times_mean_free_path_1e-16_ohm_m2": 10.6, "lowest_plasma_frequency_eV": 3.5, "highest_plasma_frequency_eV": 3.87, "resistivity_times_mean_free_path_along_best_axis_1e-16_ohm_m2": 10.0, "resistivity_times_mean_free_path_along_worst_axis_1e-16_ohm_m2": 11.0}, "structure": {"cell": {"a": 4.222, "b": 8.736, "c": 4.247}, "sites": [["V", "2a", 0, 0, 0], ["V", "4i", 0, 0.3309, 0], ["V", "4j", 0, 0.1719, 0.5], ["Si", "2c", 0.5, 0, 0.5]], "relaxed_in": "r²SCAN", "starting_structure": "a calculated one from the Alexandria database"}, "ground_state": {"method": "r²SCAN", "program": "dft", "energy_above_hull_meV_per_atom": 103, "magnetic_order": "none"}, "notes_on_the_results": {"notes": ["The plasma frequency is 3.87 eV along a, 3.74 along b and 3.50 along c, with a root mean square of 3.71. On their own k-mesh, these sums have 0.90 states per eV and atom at the Fermi level.", "The resistivity times λ is 10.0 × 10⁻¹⁶ Ω m² along a, 10.9 along b and 11.0 along c, with a harmonic mean of 10.6.", "The remaining notes are on the crystal's structure and ground state.", "Another structure of this formula, one from Alexandria in space group Cmmm too but with its atoms arranged differently, lies 33 meV per atom below the crystal."]}, "run_times": {"this_property": ["r²SCAN single point with band energies, 3 runs (6 atoms, 640 k-points): from 15 s (bands at 170 k-points) to 19 s (bands at 320 k-points) on 4 vCPUs (AMD EPYC), summing to 50 s.", "r²SCAN single point with band energies, 2 runs (6 atoms, 640 k-points): 6 s (bands at 434 k-points) and 12 s (bands at 1,156 k-points) on 16 vCPUs (AMD EPYC).", "BoltzTraP2, band interpolation and Boltzmann transport, 3 runs (6 atoms, 6 bands): from 5 s (170 irreducible k-points) to 10 s (1,156 irreducible k-points) on 4 vCPUs (AMD EPYC), summing to 20 s.", "Together these used 9.5 vCPU-minutes."]}}